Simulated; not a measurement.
{"material": "Sb(0001) on TaN-ended Ta₂N(11−21) (ε-Fe₂N structure)", "family": "metal films on conducting carbides and nitrides", "design": {"metal": "Sb(0001)", "substrate": "Ta2N(11-21):TaN"}, "interface": "Sb(0001) on TaN-ended Ta₂N(11−21) (ε-Fe₂N structure)", "metal_structure": "α-arsenic", "model": "A clean film on a clean face, at 0 K. It is strained to a common cell with at least six of its atoms to a layer, and never to a smaller one or a multiple of that, even where the two lattices match, so it usually meets the face at many different sites. The work of adhesion is the work to part them, or twice the metal's surface energy if that is less. The contact angle follows from it by the Young–Dupré equation.", "method": "r²SCAN+rVV10 with PAW at 450 eV, in the DFT code. The learned potential PET-MAD searched for the face's reconstruction and the film's placing, and DFT relaxed the lowest that it found, with the ceramic's lower half held and the film's outer layers rigid. There is no dipole correction. Each material's crystal and surface energy, and an insulator's band edges, were calculated once beforehand, and aren't among this design's timed runs.", "check_against_measurements": {"summary": "The work of adhesion was compared with published wetting, mostly read at second hand (Samsonov 1980, Xiao 1996, Nicholas 1998, Frage 2002, and others). Nearly all is of liquid drops, whose works were divided by 0.78, the median ratio of the liquids' measured tensions to the calculated surface energies. Only six pairs on these crystals were scored, too few for a verdict. Changes between Ag, Cu, Co and Ni on TiN were 0.89 J/m² off, against 1.68 for predicting none. The one change of substrate was 2.7 J/m² off, against a single doubtful angle for Co on ZrN, so the least change is supported only for a change of metal. On TiN and TiC, Ag, Cu, Co and Sn came out 0.5 to 1.2 J/m² too high. Pairs that reacted in the laboratory or were disputed were left out, though some are allowed here, such as Co on TiC. The angle was not scored, and the height is unchecked. Those six are all on the rock salt structure. Two that were found later, Cu on Mo₂C and Ag on Ti₂SnC, were missed by 0.1 and 0.2 J/m². The second was calculated to wet fully, so its value is just twice silver's surface energy. The other structures are unchecked, as are films of Sb, Bi and compounds.", "properties": {"work of adhesion": {"bar": "missed, with an error in a change of 1.30 J/m² where at most 0.45 was allowed, on 4 independent changes where 8 were needed", "least_change_taken_as_resolved": "1.5 J/m²"}}}, "known_limit": "The work to part is the strained film's, while the metal's surface energy is the unstrained one. The contact angle, the cap on the work of adhesion and any interface energy therefore mix the two, and may be biased where the strain changes the film's area by over 5%, as it does in this cell. The size of that bias wasn't calculated.", "warnings": ["This face's ending names its highest atoms, or an ionic crystal's highest cation, which needn't make up its whole outer plane.", "To fit the cell, the film is strained by over 7% in one direction, far more than a thick film would hold. The work to part is that strained film's, while the metal's surface energy, which sets the contact angle and caps the work of adhesion, is the unstrained one."], "work_of_adhesion_J_per_m2": 0.6, "work_to_part_J_per_m2": 1.56, "work_to_part_before_sides_relax_J_per_m2": 2.08, "work_to_part_by_PET_MAD_J_per_m2": 1.3, "given_back_as_sides_relax_J_per_m2": {"film": 0.33, "ceramic": 0.19}, "contact_angle_degrees": 0, "metal_surface_energy_J_per_m2": 0.3, "ceramic_surface_energy_mean_of_both_faces_J_per_m2": 2.89, "first_layer_above_highest_ceramic_atom_angstrom": 2.24, "first_layer_to_nearest_ceramic_atom": {"Sb–Ta": {"least_angstrom": 2.75, "mean_angstrom": 2.86, "film_atoms": 7, "film_atoms_near_the_least": 7, "near_means_within_angstrom": 0.35}, "Sb–N": {"least_angstrom": 3.06, "mean_angstrom": 3.36, "film_atoms": 7, "film_atoms_near_the_least": 4, "near_means_within_angstrom": 0.35}}, "in_the_top_angstrom_of_a_cell_of_the_bare_face": "2 N and 6 Ta", "area_angstrom2": 102.1, "film_principal_strains": [-0.0224, -0.0801], "angle_as_laid_between_film_shortest_in_plane_bond_and_face_shortest_repeat_degrees": 14.5, "k_mesh": [4, 2, 1], "crystals": ["Ta₂N is indexed in P-31m, with a = 5.279 Å, c = 4.921 Å, as DFT relaxed it. It started from the Materials Project's entry mp-1079438, which PET-MAD relaxed first.", "Sb is indexed in R-3m, with a = 4.328 Å, c = 11.344 Å, as DFT relaxed it. It started from the Crystallography Open Database's entry 9009655, which PET-MAD relaxed first."], "structure_relaxed_by_PET_MAD": {"cell_angstrom": [[7.217, 0.0, 0.0], [-2.849, 14.149, 0.0], [0.0, 0.0, 30.933]], "elements": ["Ta", "Ta", "Ta", "Ta", "Ta", "Ta", "N", "N", "Ta", "Ta", "Ta", "Ta", "Ta", "Ta", "N", "N", "N", "N", "Ta", "Ta", "Ta", "Ta", "Ta", "Ta", "N", "N", "Ta", "Ta", "Ta", "Ta", "Ta", "Ta", "N", "N", "N", "N", "Ta", "Ta", "Ta", "Ta", "Ta", "Ta", "N", "N", "Ta", "Ta", "Ta", "Ta", "Ta", "Ta", "N", "N", "N", "N", "Ta", "Ta", "Ta", "Ta", "Ta", "Ta", "N", "N", "Ta", "Ta", "Ta", "Ta", "Ta", "Ta", "N", "N", "N", "N", "Sb", "Sb", "Sb", "Sb", "Sb", "Sb", "Sb", "Sb", "Sb", "Sb", "Sb", "Sb", "Sb", "Sb", "Sb", "Sb", "Sb", "Sb", "Sb", "Sb", "Sb", "Sb", "Sb", "Sb", "Sb", "Sb", "Sb", "Sb", "Sb", "Sb", "Sb", "Sb", "Sb", "Sb", "Sb", "Sb", "Sb", "Sb", "Sb", "Sb", "Sb", "Sb"], "positions_angstrom": [[2.249, 10.064, 13.509], [3.693, 2.939, 13.594], [0.213, 7.602, 13.572], [1.618, 0.503, 13.587], [4.1, 12.396, 13.508], [5.535, 5.284, 13.469], [-1.0, 12.557, 13.427], [0.425, 5.53, 13.437], [-0.805, 10.486, 13.161], [0.65, 3.407, 13.175], [1.11, 12.833, 13.327], [2.58, 5.684, 13.254], [4.547, 8.094, 13.224], [6.01, 1.053, 13.268], [4.301, 10.281, 13.394], [5.766, 3.199, 13.446], [0.715, 9.258, 12.298], [2.168, 2.163, 12.323], [-1.115, 12.732, 11.271], [0.304, 5.659, 11.275], [4.17, 10.379, 11.21], [5.578, 3.299, 11.225], [2.237, 8.015, 11.317], [3.675, 0.922, 11.349], [4.357, 8.244, 11.123], [5.788, 1.16, 11.144], [3.151, 13.188, 10.945], [4.562, 6.128, 10.89], [-0.736, 8.485, 10.909], [0.688, 1.403, 10.921], [1.194, 10.843, 10.893], [2.646, 3.746, 10.904], [0.771, 7.272, 9.93], [2.204, 0.201, 9.939], [4.617, 11.98, 9.899], [6.043, 4.895, 9.902], [4.183, 8.392, 8.951], [5.608, 1.317, 8.951], [0.828, 13.107, 8.95], [2.253, 6.033, 8.95], [-1.102, 10.75, 8.95], [0.323, 3.676, 8.95], [1.012, 10.988, 8.749], [2.437, 3.913, 8.749], [1.205, 8.873, 8.577], [2.63, 1.798, 8.577], [3.141, 11.264, 8.512], [4.566, 4.19, 8.512], [-2.169, 13.609, 8.568], [-0.744, 6.535, 8.568], [4.808, 9.898, 5.509], [6.233, 2.823, 5.509], [2.747, 7.588, 7.636], [4.171, 0.513, 7.636], [0.828, 11.184, 6.603], [2.252, 4.109, 6.603], [-1.09, 8.774, 6.528], [0.334, 1.699, 6.528], [2.791, 13.482, 6.634], [4.216, 6.408, 6.634], [-2.313, 13.731, 6.272], [-0.888, 6.657, 6.272], [-2.051, 11.605, 6.443], [-0.627, 4.531, 6.443], [-0.195, 13.973, 6.319], [1.23, 6.898, 6.319], [3.169, 9.295, 6.433], [4.594, 2.221, 6.433], [1.272, 12.807, 5.5], [2.696, 5.732, 5.5], [1.003, 9.068, 6.25], [2.428, 1.993, 6.25], [2.285, 15.494, 16.044], [5.849, 13.63, 16.281], [2.462, 19.645, 16.293], [6.173, 17.595, 15.814], [3.277, 23.539, 15.814], [6.899, 21.938, 15.232], [-0.611, 25.852, 15.9], [7.18, 15.661, 17.782], [3.475, 13.527, 17.814], [-0.242, 19.944, 17.502], [3.66, 17.478, 17.65], [0.735, 23.63, 17.43], [4.173, 21.466, 17.674], [4.274, 25.622, 17.712], [4.888, 15.436, 20.141], [1.171, 13.414, 20.141], [5.105, 19.478, 20.141], [1.388, 17.457, 20.141], [5.322, 23.521, 20.141], [1.605, 21.5, 20.141], [1.822, 25.542, 20.141], [2.482, 15.436, 21.652], [5.982, 13.414, 21.652], [2.699, 19.478, 21.652], [6.199, 17.457, 21.652], [2.916, 23.521, 21.652], [6.416, 21.5, 21.652], [-0.584, 25.542, 21.652], [7.294, 15.436, 23.923], [3.577, 13.414, 23.923], [0.294, 19.478, 23.923], [3.794, 17.457, 23.923], [0.511, 23.521, 23.923], [4.011, 21.5, 23.923], [4.228, 25.542, 23.923], [4.888, 15.436, 25.433], [1.171, 13.414, 25.433], [5.105, 19.478, 25.433], [1.388, 17.457, 25.433], [5.322, 23.521, 25.433], [1.605, 21.5, 25.433], [1.822, 25.542, 25.433]]}, "structure_relaxed_by_DFT": {"cell_angstrom": [[7.217, 0.0, 0.0], [-2.849, 14.149, 0.0], [0.0, 0.0, 30.933]], "elements": ["Ta", "Ta", "Ta", "Ta", "Ta", "Ta", "N", "N", "Ta", "Ta", "Ta", "Ta", "Ta", "Ta", "N", "N", "N", "N", "Ta", "Ta", "Ta", "Ta", "Ta", "Ta", "N", "N", "Ta", "Ta", "Ta", "Ta", "Ta", "Ta", "N", "N", "N", "N", "Ta", "Ta", "Ta", "Ta", "Ta", "Ta", "N", "N", "Ta", "Ta", "Ta", "Ta", "Ta", "Ta", "N", "N", "N", "N", "Ta", "Ta", "Ta", "Ta", "Ta", "Ta", "N", "N", "Ta", "Ta", "Ta", "Ta", "Ta", "Ta", "N", "N", "N", "N", "Sb", "Sb", "Sb", "Sb", "Sb", "Sb", "Sb", "Sb", "Sb", "Sb", "Sb", "Sb", "Sb", "Sb", "Sb", "Sb", "Sb", "Sb", "Sb", "Sb", "Sb", "Sb", "Sb", "Sb", "Sb", "Sb", "Sb", "Sb", "Sb", "Sb", "Sb", "Sb", "Sb", "Sb", "Sb", "Sb", "Sb", "Sb", "Sb", "Sb", "Sb", "Sb"], "positions_angstrom": [[2.247, 9.997, 13.634], [3.647, 2.87, 13.627], [0.153, 7.539, 13.533], [1.571, 0.48, 13.526], [4.115, 12.351, 13.449], [5.491, 5.225, 13.487], [-0.998, 12.547, 13.428], [0.403, 5.476, 13.413], [-0.794, 10.456, 13.197], [0.637, 3.378, 13.203], [1.135, 12.79, 13.108], [2.605, 5.596, 12.945], [4.585, 8.113, 13.184], [6.002, 1.03, 13.263], [4.302, 10.238, 13.406], [5.748, 3.158, 13.441], [0.748, 9.212, 12.325], [2.156, 2.127, 12.295], [-1.108, 12.724, 11.241], [0.289, 5.644, 11.255], [4.147, 10.388, 11.231], [5.563, 3.308, 11.234], [2.234, 8.018, 11.303], [3.665, 0.927, 11.31], [4.35, 8.257, 11.117], [5.773, 1.174, 11.153], [3.13, 13.199, 10.875], [4.56, 6.127, 10.842], [-0.727, 8.496, 10.908], [0.67, 1.405, 10.913], [1.252, 10.801, 10.905], [2.67, 3.686, 10.876], [0.758, 7.278, 9.927], [2.179, 0.21, 9.926], [4.63, 11.99, 9.896], [6.056, 4.904, 9.885], [4.183, 8.392, 8.951], [5.608, 1.317, 8.951], [0.828, 13.107, 8.95], [2.253, 6.033, 8.95], [-1.102, 10.75, 8.95], [0.323, 3.676, 8.95], [1.012, 10.988, 8.749], [2.437, 3.913, 8.749], [1.205, 8.873, 8.577], [2.63, 1.798, 8.577], [3.141, 11.264, 8.512], [4.566, 4.19, 8.512], [-2.169, 13.609, 8.568], [-0.744, 6.535, 8.568], [4.808, 9.898, 5.509], [6.233, 2.823, 5.509], [2.747, 7.588, 7.636], [4.171, 0.513, 7.636], [0.828, 11.184, 6.603], [2.252, 4.109, 6.603], [-1.09, 8.774, 6.528], [0.334, 1.699, 6.528], [2.791, 13.482, 6.634], [4.216, 6.408, 6.634], [-2.313, 13.731, 6.272], [-0.888, 6.657, 6.272], [-2.051, 11.605, 6.443], [-0.627, 4.531, 6.443], [-0.195, 13.973, 6.319], [1.23, 6.898, 6.319], [3.169, 9.295, 6.433], [4.594, 2.221, 6.433], [1.272, 12.807, 5.5], [2.696, 5.732, 5.5], [1.003, 9.068, 6.25], [2.428, 1.993, 6.25], [2.182, 15.878, 16.129], [5.739, 13.854, 16.278], [2.517, 19.807, 16.302], [6.2, 17.787, 15.763], [3.133, 23.878, 15.906], [6.922, 21.707, 15.056], [-0.855, 26.342, 15.65], [7.008, 15.902, 17.799], [3.315, 13.757, 17.733], [-0.197, 20.093, 17.458], [3.613, 17.703, 17.809], [0.306, 23.969, 16.848], [4.116, 21.749, 17.564], [4.169, 25.87, 17.733], [4.736, 15.648, 20.163], [1.019, 13.626, 20.163], [4.953, 19.69, 20.163], [1.236, 17.669, 20.163], [5.17, 23.733, 20.163], [1.453, 21.712, 20.163], [1.67, 25.754, 20.163], [2.331, 15.648, 21.674], [5.83, 13.626, 21.674], [2.548, 19.69, 21.674], [6.048, 17.669, 21.674], [2.765, 23.733, 21.674], [6.264, 21.712, 21.674], [-0.735, 25.754, 21.674], [7.142, 15.648, 23.945], [3.425, 13.626, 23.945], [0.142, 19.69, 23.945], [3.642, 17.669, 23.945], [0.359, 23.733, 23.945], [3.859, 21.712, 23.945], [4.076, 25.754, 23.945], [4.736, 15.648, 25.455], [1.019, 13.626, 25.455], [4.953, 19.69, 25.455], [1.236, 17.669, 25.455], [5.17, 23.733, 25.455], [1.453, 21.712, 25.455], [1.67, 25.754, 25.455]]}, "work_of_adhesion_is_capped": "The calculated work to part is larger than the metal's own work of cohesion, so the work of adhesion is the latter. The work to part is the interface's, and a margin of under about 0.1 J/m² doesn't settle which would break first.", "run_times": ["search of a film's placings with PET-MAD (114 atoms): 100 s on 16 vCPUs (AMD EPYC).", "r²SCAN+rVV10 relaxation of a slab, 5 runs (42 to 114 atoms): 54 to 1,045 s each on 16 vCPUs (AMD EPYC, Intel Xeon)."]}